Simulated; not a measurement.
{"formula": "NaF", "space_group": "Fm-3m", "property": "the optical frequencies, with the atoms that move in each", "method": {"name": "lattice dynamics at Γ, starting from the crystal as relaxed in PBE", "program": "our DFT code", "run_in": "PBE", "as_run": ["Our DFT code calculated the vibrations at Γ by perturbation theory in PBE, for the relaxed crystal."], "in_general": "The harmonic frequencies at the zone centre of the primitive cell are calculated in the ground state's own method and magnetic order, for a metal or an insulator. They leave out the longitudinal shift, anharmonicity and the rest of the zone, so they can't show that a crystal is stable. Against 15 or more crystals' measurements, r²SCAN's and HSE06's highest frequency was typically 2 or 3% off, more if soft. Our DFT code gives the force constants, or VASP the forces on displaced atoms, from which our own scripts take them. The scripts impose the crystal's symmetry and the acoustic sum rule, and find the modes."}, "notes": ["Our DFT code calculated the vibrations at Γ by perturbation theory in PBE, for the relaxed crystal."], "values": {"lowest_optical_vibration_at_Γ_in_cm⁻¹": 224, "highest_vibration_at_Γ_without_the_longitudinal_shift_in_cm⁻¹": 224}, "structure": {"cell": {"a": 4.701}, "sites": [["Na", "4a", 0, 0, 0], ["F", "4b", 0.5, 0.5, 0.5]], "relaxed_in": "PBE", "starting_structure": "a measured one from the Crystallography Open Database"}, "notes_on_the_results": {"notes": ["Optical vibrations at Γ in cm⁻¹: 224 (×3). Its kinetic energy is 55% F and 45% Na. In a polar crystal these are the transverse frequencies.", "Each element's frequency in cm⁻¹, if one of its atoms moved in every primitive cell, all in step, with the other atoms held, as a root mean square over sites and directions: Na 151 and F 166. That leaves out the forces between an atom and its own copies, the nearest 3.3 Å away, so an atom that moved alone could be far faster. The root mean square of all the frequencies at Γ, with the three acoustic ones as zero, is 158 cm⁻¹."]}, "run_times": {"this_calculation": ["Our DFT code, PBE DFPT Γ-point phonons with their ground state (2 atoms, 7×7×7 k-mesh): 1 s on 4 vCPUs (Intel Xeon)."]}}